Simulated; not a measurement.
{"formula": "Rb3PbNp2O9", "space_group": "P-3m1", "property": "band gap", "method": {"name": "HSE06, without phonons or spin–orbit coupling", "program": "dft", "known_error": "We have no test on such magnets, and in our tests on four magnetic dioxides of actinides HSE06 missed the measured gap by 0.3 eV on average."}, "notes": ["Whether the gap is direct is judged in the zone of the magnetic cell, which is twice as large as the crystal's primitive cell and folds its bands.", "Spin–orbit coupling, which is left out, splits a partly filled f shell, and may change this gap markedly.", "The remaining notes are on the crystal's structure and ground state.", "A partly filled 5f shell has several states in r²SCAN, and a calculation can end in one that is up to 0.1 eV per atom above the lowest, with another gap and another ranking of the magnetic orders.", "The ground state's moments on neptunium are the spins alone, without the orbital moments that spin–orbit coupling brings. The real moments on neptunium, and their order, may be quite different, or they may vanish.", "r²SCAN puts the filled 5f levels of neptunium too high and the empty ones too low, so the real gap may be much wider than r²SCAN's, as it was by 1.5 to 2 eV in our tests of three dioxides.", "r²SCAN can choose the wrong magnetic order, or give one to a crystal that really has none."], "structure": {"cell": {"a": 6.101, "c": 7.499}, "sites": [["Rb", "1a", 0, 0, 0], ["Rb", "2d", "1/3", "2/3", 0.3401], ["Pb", "1b", 0, 0, 0.5], ["Np", "2d", "1/3", "2/3", 0.8365], ["O", "3e", 0.5, 0, 0], ["O", "6i", 0.1772, 0.8228, 0.6823]], "relaxed_in": "r²SCAN", "starting_structure": "a calculated one from the Alexandria database"}, "values": {"band_gap_eV": 1.02, "gap_type": "indirect", "least_direct_gap_eV": 1.13, "band_gap_with_spin_orbit_eV": null}, "ground_state": {"method": "r²SCAN", "program": "dft", "energy_above_hull_meV_per_atom": 41, "band_gap_eV": 0.55, "band_gap_with_spin_orbit_eV": 0.5, "magnetic_order": "antiferromagnetic"}, "notes_on_the_results": {"notes": ["HSE06 with spin–orbit coupling isn't set up here for magnets. The change that the coupling makes in r²SCAN would leave a gap of 0.97 eV, but what it does to this partly filled shell there needn't hold in HSE06."]}, "run_times": {"this_property": ["HSE06 single point with band energies, 2 runs (30 atoms, 36 k-points, bands at 3 k-points, spin-polarised): 5.1 to 7.6 min each on 32 vCPUs.", "PBEsol+U single point, 2 runs (30 atoms, 9 k-points, spin-polarised): 33 s each on 4 vCPUs (Intel Xeon).", "PBEsol+U search for the lowest filling of the orbitals (30 atoms, 9 k-points, spin-polarised, light settings): 26 s on 4 vCPUs (Intel Xeon).", "Together these used 6.9 vCPU-hours."]}}